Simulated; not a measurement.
{"fragment": "Zr(MeCp)(CH3)", "formula": "ZrC7H10", "abbreviations": {"MeCp": "methylcyclopentadienyl, C6H7"}, "face": "ZrSi₂(021)", "about": "Part of a network of reactions for the thermal atomic layer deposition of ZrSi2 on itself. The slab was cut from the crystal at rev-vdW-DF2's lattice (a = 3.698, b = 14.789, c = 3.674 Å), and is 8.9 Å thick, with its lowest 56% of atoms held and Si outermost. In rev-vdW-DF2 it had the lowest surface energy, by only 2.8%, of 36 endings of 9 low-index faces that aren't polar, each in its smallest cell, at chemical potentials midway between those of the film's equilibria with its two neighbouring solids. In rev-vdW-DF2's tests of this slab with Cl, CO and an adatom, a finer k-mesh than the energies' moved an energy of adsorption by up to 0.02 eV (1.3%), a wider cell (where the site was the same) by 0.03 eV (2.3%), and more held layers by 0.10 eV (7.1%), where the percentages are of those energies' mean size. By rev-vdW-DF2's static energies this ending would take up more Si even at the film's Si-poor limit, so a lone fragment here binds to a face that would probably be partly covered.", "method": "Plane-wave PAW DFT. rev-vdW-DF2 made the structures and vibrations, from starts that learned potentials proposed, and r²SCAN+rVV10, optB88-vdW and RPBE are single points on those structures. optB88-vdW is close kin to rev-vdW-DF2, so their agreement shows little, and RPBE has no dispersion, so it binds large fragments too weakly. A star marks what is adsorbed. Each fragment is alone in its cell on a clean face, where a film that grows is crowded and rough. Energies are electronic, with no zero-point energy unless they say so. The slab is Zr18Si36, with its lowest 30 atoms held, in a cell of 0.92 nm² by 27.5 Å, with a dipole correction. Its k-mesh is 2×2 shifted for structures and 3×3 for energies, which are extrapolated from a Gaussian smearing of 0.2 eV. Each energy had a search for lower electronic states. rev-vdW-DF2's also tested for a magnet, and the other methods have spin only where it found one. Free molecules and solids were relaxed in rev-vdW-DF2 too, in cells and meshes of their own, and each method has one cutoff for them and the slab. Atoms count as bonded within 1.22 times the sum of their covalent radii plus 0.1 Å, and hollows of different stacking aren't told apart. Wavenumbers are with the slab held still, so by the reduced mass the stretch of a bond to one of its atoms is too low, by up to about half where that atom is much the lighter.", "search": "The learned potential PET-MAD relaxed 112 starts, which were made by docking it at random sites. It then tried 96 changes to the lowest. Another learned potential relaxed 144 more starts. DFT relaxed 5 of the proposed structures.", "known_errors": ["Against 9 binding energies of H, O and small molecules on Ru, Rh and Ir, derived from measurements, the mean absolute error was 0.33 eV (29% of the mean size) in rev-vdW-DF2, 0.49 (43%) in r²SCAN+rVV10, 0.33 (29%) in optB88-vdW and 0.29 (25%) in RPBE. In rev-vdW-DF2, all of them were too strong. RPBE's error is mostly that of NH₃ and two alkanes, which it binds too weakly or not at all. In rev-vdW-DF2, 7 differences between them of over 0.2 eV (0.61 on average) were 25% off, and 100% had the right sign. So rev-vdW-DF2 missed our pass mark (0.2 eV and 25%, with differences under 50% off and 85% right in sign). Trends between faces are barely tested. No measured case had a halogen, a precursor or a large ligand, or was on Mo or a compound.", "In all 26 whole reactions that were checked against tabulated enthalpies (of metal halides, carbonyls and RuO₄), all four methods put the way from the gaseous precursor to the film too far uphill, by a mean 1.6 to 1.9 eV a molecule (47% to 57% of the mean size). Their spread doesn't show this error, and how it's shared among the steps is unknown.", "A random 75 early fragments were searched again, about three times as hard and from another seed. In rev-vdW-DF2 that found a state over 0.1 eV lower (3% of a mean formation energy) in 6 of them, by at most 0.8 eV. The larger ones among them had had about 50 to 65 starts on PET-MAD, where later ones have 112."], "first_starts_that_became_something_else_on_PET-MAD": {"Zr(MeCp)* + CH3*": 7, "ZrH(cyclo[C(CH3)CCHCHCH])(CH3)*": 1}, "formation_energy_eV": {"reaction": "Zr(solid) + 7 CH4(g) → Zr(MeCp)(CH3)* + 9 H2(g)", "rev-vdW-DF2": 3.91, "r²SCAN+rVV10": 4.47, "optB88-vdW": 3.88, "RPBE": 5.99, "range": "2.11 eV, 46% of their mean size (0.59 eV without RPBE)", "signs": "agree"}, "in_rev-vdW-DF2": {"bonded": "Zr to 3 Si and 3 Zr; C to 1 Zr; H to 1 Zr", "bonds_to_the_slab_Å": {"Zr1–Si(s)": [2.63, 2.72, 3.06], "Zr1–Zr(s)": [3.3, 3.52, 3.74], "C2–Zr(s)": [2.62], "H4–Zr(s)": [2.25]}, "own_bonds_Å": {"Zr1–C2": 2.32, "Zr1–C10": 2.54, "C6–C10": 1.5, "Zr1–C11": 2.54, "C10–C11": 1.43, "Zr1–C13": 2.53, "C11–C13": 1.42, "Zr1–C15": 2.5, "C13–C15": 1.42, "Zr1–C17": 2.51, "C10–C17": 1.42, "C15–C17": 1.42}, "bader_charge_e": 0.52, "bader_charges_e": {"Zr1": 1.62, "C2": -0.57, "C6": 0.04, "C10": -0.11, "C11": -0.17, "C13": -0.14, "C15": -0.17, "C17": -0.15}, "work_function_eV": {"clean": 4.95, "with_it": 4.05}, "d_band_centre_of_the_bonded_atoms_when_clean_eV": 1.3, "largest_move_of_a_slab_atom_Å": 0.23, "wavenumbers_cm-1": "51 53 71 96 128 139 149 158 190 280 286 315 326 343 359 417 516 581 601 603 625 779 793 836 846 877 921 963 1012 1021 1036 1052 1210 1219 1232 1313 1341 1365 1376 1382 1395 1425 1445 1476 2708 2885 2931 2969 2983 3008 3105 3122 3136 3143", "poses_and_their_eV_above_it_on_the_structures_mesh": [["Zr to 3 Si and 3 Zr; C to 1 Zr; H to 1 Zr", 0.0], ["Zr to 4 Si and 2 Zr; C to 1 Si", 0.01], ["Zr to 4 Si and 2 Zr; C to 1 Si", 0.05]], "structure_Å": "Zr1 0.00 0.00 1.12; C2 -2.22 -0.41 1.66; H3 -2.13 -1.34 2.24; H4 -3.23 -0.50 1.20; H5 -2.36 0.44 2.36; C6 0.16 -2.91 3.21; H7 -0.93 -2.97 3.22; H8 0.53 -3.35 4.16; H9 0.53 -3.54 2.39; C10 0.65 -1.50 3.07; C11 1.86 -1.09 2.45; H12 2.58 -1.76 1.97; C13 2.02 0.31 2.62; H14 2.86 0.91 2.28; C15 0.88 0.78 3.33; H16 0.69 1.82 3.61; C17 0.04 -0.33 3.61; H18 -0.90 -0.30 4.16; Si(s) 0.08 0.02 -1.93; Zr(s) 2.40 -1.52 -1.31; Zr(s) -2.54 -0.42 -0.94; Zr(s) -0.47 2.67 -1.12; Si(s) 1.83 1.21 -0.48; Si(s) -0.21 -2.08 -0.46"}, "run_times": ["a search for a fragment's poses with the learned potential PET-MAD (72 atoms): 951 s on 16 vCPUs (Intel Xeon).", "relaxations with a learned potential, and not DFT (72 atoms): 25 s on one shared H100.", "rev-vdW-DF2 relaxation of a slab, 6 runs (54 to 72 atoms): 18 to 302 s each on 16 vCPUs (AMD EPYC, Intel Xeon).", "rev-vdW-DF2 single point on a slab, with a search for lower electronic states, 4 runs (54 to 72 atoms): 10 to 330 s each on 16 vCPUs (AMD EPYC, Intel Xeon).", "r²SCAN+rVV10 single point on a slab, with a search for lower electronic states, 2 runs (54 to 72 atoms): 105 to 227 s each on 16 vCPUs (Intel Xeon).", "optB88-vdW single point on a slab, with a search for lower electronic states, 2 runs (54 to 72 atoms): 25 to 75 s each on 16 vCPUs (AMD EPYC, Intel Xeon).", "RPBE single point on a slab, with a search for lower electronic states, 2 runs (54 to 72 atoms): 20 to 42 s each on 16 vCPUs (AMD EPYC, Intel Xeon).", "rev-vdW-DF2 force constants of an adsorbate by finite differences in the DFT code, 3 runs (72 atoms): 383 to 1,052 s each on 16 vCPUs (AMD EPYC, Intel Xeon)."]}